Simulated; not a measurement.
{"formula": "Li2PaSnSe4", "space_group": "P2/m", "property": "magnetic ground state among collinear orders", "method": {"name": "r²SCAN", "program": "dft", "known_error": "On compounds of Ce, Yb and the actinides in our tests, it told rightly whether a magnet has a net moment or is an antiferromagnet in 29 of 41, and gave moments to 30 of 43 that have no magnetic order. Its competing phases and elements may have used any of our builds. Put on one zero, their energies agreed within 0.13 meV per atom in nine of ten, but about one magnetic run in fifty ended in another state."}, "notes": ["The moments are spins alone, and a site's is that within a sphere whose radius is about 0.4 of its atom's shortest bond.", "A partly filled 5f shell has several states in r²SCAN, and a calculation can end in one that is up to 0.1 eV per atom above the lowest, with another gap and another ranking of the magnetic orders.", "The moments on protactinium are the spins alone, without the orbital moment, which opposes the spin and is usually as large or larger. The real moments on protactinium, and their order, may be quite different, or they may vanish.", "r²SCAN puts the filled 5f levels of protactinium too high and the empty ones too low, so the real gap may be much wider than r²SCAN's."], "caution": "Some of these results are doubtful; see the notes after them.", "values": {"magnetic_order": "antiferromagnetic", "kind_of_order_is_decided_in_this_method": true, "net_moment_μB_per_formula_unit": 0.0, "site_moments_μB": {"Pa": [0.98, -0.98]}, "list_of_orders": [{"order": "the ground state's order (spins opposed in all of the Pa–Pa pairs at 4.17 Å, none at 6.85 Å and none at 7.34 Å)", "energy_meV_per_magnetic_atom": -2.7}, {"order": "spins opposed in all of the Pa–Pa pairs at 4.17 Å, none at 6.85 Å and all at 7.34 Å", "energy_meV_per_magnetic_atom": -2.4}, {"order": "spins opposed in all of the Pa–Pa pairs at 4.17 Å, all at 6.85 Å and none at 7.34 Å", "energy_meV_per_magnetic_atom": -1.8}, {"order": "spins opposed in all of the Pa–Pa pairs at 4.17 Å, all at 6.85 Å and all at 7.34 Å", "energy_meV_per_magnetic_atom": -1.7}, {"order": "parallel spins", "energy_meV_per_magnetic_atom": 0}]}, "structure": {"cell": {"a": 6.854, "b": 4.173, "c": 7.344, "beta": 110.21}, "sites": [["Li", "1a", 0, 0, 0], ["Li", "1f", 0, 0.5, 0.5], ["Pa", "1e", 0.5, 0.5, 0], ["Sn", "1g", 0.5, 0, 0.5], ["Se", "2m", 0.2454, 0, 0.7564], ["Se", "2n", 0.246, 0.5, 0.2327]], "relaxed_in": "r²SCAN", "starting_structure": "a calculated one from the Alexandria database"}, "ground_state": {"method": "r²SCAN", "program": "dft", "energy_above_hull_meV_per_atom": null}, "notes_on_the_results": {"notes": ["By their coarse meshes of k-points, the list's energies can be several meV off.", "Spins are opposed in all of the Pa–Pa pairs at 4.17 Å. The spins form alternating (010) layers, 4.2 Å apart.", "This is the lowest state found from nine collinear starts. The list's distances and energies, per Pa, are from rougher runs with fewer k-points, on the structure relaxed from parallel spins. With the full k-points, and relaxed only where that promised a gain, this state lies 2.0 meV per Pa below parallel spins. Relaxing this order promised next to no gain, so its structure is the one to which the parallel start relaxed. The list leaves out further states, from −0.7 up.", "The f electrons can settle in several states here, and a plain start needn't reach the lowest. So after a first relaxation and search of the magnetic orders, the DFT code searched for it, on coarse settings and with no symmetry imposed. The r²SCAN structure and order were then found again, starting from that search's orbitals. A lower state may still exist, as in a larger cell. The starts and orders that this record tells of are the second search's. Each search of the orbitals was also tried with a negligible U, of 10⁻⁶ eV, which can change where it ends. The crystal isn't compared with competing phases, since their orbitals weren't searched in that way. The ground state wasn't run with spin–orbit coupling, since such a run can't be started from chosen orbitals here."]}}